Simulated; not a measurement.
{"formula": "CaCu2Ga5", "space_group": "Immm", "property": "optical response and colour of a metal", "method": {"name": "r²SCAN", "program": "dft", "known_error": "In our tests on 21 metals, its reflectance near 633 nm missed the measured one by 4 percentage points in the median, but by 19 to 28 in copper, TiN and AuAl₂, and in an earlier test by 38 in VN."}, "notes": ["The spectrum is that of independent particles, without local fields or spin–orbit coupling. The free electrons' damping isn't calculated, but taken as 0.1 eV. The transitions between bands are smeared by 0.1 eV, and their lifetimes, which would smooth peaks and dips, are left out.", "A reflectance is a flat surface's at normal incidence, and the colour is that of its mirror reflection in daylight. They and ε are means over polarisations. The film is free-standing and has that mean ε, and the sunlight is AM1.5G. The sphere is far smaller than the wavelength, and a value for a range is a mean over photon energy.", "r²SCAN puts the filled d bands of Cu too high, so any transitions from them begin too low, in a true metal by some tenths of an eV.", "The lowest plasmon is taken as the first energy at which ε₁ rises through zero with an ε₂ under 2, or under 5 if that zero is sharp. The strongest peak of energy loss can lie far higher. Over 8 eV ε₁ often grazes zero, so the plasmon can be many eV wide, and another zero could have counted. Its energy hasn't been tested against measurement."], "values": {"unscreened_plasma_energy_of_free_electrons_eV": 5.66, "least_unscreened_plasma_energy_over_polarisations_eV": 4.92, "polarisation_of_plasmon_and_onset": "along a", "lowest_plasmon_eV": 13.86, "interband_onset_eV": null, "reflectance_percent": {"450 nm": 70, "550 nm": 72, "633 nm": 69, "650 nm": 68}, "permittivity_at_633_nm": {"ε1": -11, "ε2": 40}, "interband_ε2": {"0.5 eV": 41, "0.75 eV": 44, "1 eV": 39, "1.25 eV": 37, "1.5 eV": 45, "2 eV": 39, "3 eV": 13, "5 eV": 5.2}, "plasmonic_quality_−ε1/ε2_at_633_nm": 0.26, "colour_CIELAB": {"L*": 88, "a*": -2, "b*": 1, "C*": 2}, "sunlight_absorbed_by_an_opaque_piece_percent": 31, "daylight_through_a_10_nm_film_percent": 12, "width_of_hyperbolic_range_eV": 0.0, "absorption_of_a_small_sphere_in_water_um2_per_um3": {"400 to 700 nm": 9.9, "700 to 1350 nm": 3.3}, "mean_interband_ε2_from_800_to_2500_nm": 41}, "structure": {"cell": {"a": 3.96, "b": 7.093, "c": 9.696}, "sites": [["Ca", "2a", 0, 0, 0], ["Cu", "4j", 0.5, 0, 0.2534], ["Ga", "2d", 0.5, 0, 0.5], ["Ga", "8l", 0, 0.1914, 0.3513]], "relaxed_in": "r²SCAN", "starting_structure": "a calculated one from the Alexandria database"}, "ground_state": {"method": "r²SCAN", "program": "dft", "energy_above_hull_meV_per_atom": 33, "magnetic_order": "none"}, "notes_on_the_results": {"notes": ["The free electrons' plasma energy is 5.66 eV (6.6 along a, 4.9 along b and 5.3 along c). The plasmon is given for light polarised along a, where the crystal conducts best. With the transitions between bands, the lowest plasmon lies at 13.86 eV, where that polarisation's ε₁ rises through zero and ε₂, with the free electrons' part, is 0.30.", "Up to 8 eV, the mean ε₂ of the transitions between bands has a local peak of 46 at 1.5 eV. For light polarised along a, the ε₂ of the transitions between bands is already over 1 at 0.3 eV, the lowest energy that is looked at, so no onset is given. A clear window, in which it stays under 1 just above the plasmon, is looked for only where the plasmon lies under 5 eV.", "At 633 nm, depending on the polarisation, it reflects 71% along a, 65% along b and 71% along c, a contrast of 5 points by the unrounded values.", "The absorption of a small sphere of it in water has no strong, clear peak between 0.5 and 5 eV, but rises to 83 μm² per μm³ by 5 eV. The sphere's plasmon needs ε₁ near −3.5 and a small ε₂.", "From 1.00 eV to 1.92 eV, ε₁ is negative for one polarisation and positive for another. But to count as hyperbolic it has to be larger in size than ε₂ in both, and no such range is 0.05 eV wide. Within that stretch it comes nearest at 1.18 eV, where ε is −15 + 30i along a, 13 + 26i along b and 5.0 + 54i along c.", "The remaining notes are on the crystal's structure and ground state.", "The crystal's relaxation began in space group C2/m with 8 atoms in the primitive cell, and ended within 0.03 Å of the higher symmetry of space group Immm."]}, "run_times": {"this_property": ["r²SCAN single point with independent-particle optics (8 atoms, 480 k-points, 46 empty bands, k·p interpolation between the k-points): 82 min on 4 vCPUs (AMD EPYC)."]}}